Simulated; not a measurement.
{"formula": "Pd4In3Sn", "space_group": "Im-3m", "property": "orbital make-up of the electronic states", "method": {"name": "r²SCAN, with Löwdin's projections of the states", "program": "our DFT code", "known_error": "In our tests on 61 crystals, our DFT code and VASP agreed within 0.05 eV on a centre and 1 point on a share nine times in ten, but another choice of orbitals often changes a share by 10 to 60% of itself, and typically moves a centre by 0.1 eV, or by 0.3 for an early metal's d and 0.7 for a metal's p."}, "notes": ["Our DFT code projects the states on free atoms' orbitals, made orthogonal by Löwdin's method, and our own script averages over energy, so counts and shares are approximate.", "A shell's centre is the mean energy of the middle 80% of its filled states, over all its element's atoms, and its marks are the means around their 10% and 90% points. Its count includes its share of the bonds, so a formally empty shell has one too.", "Energies are from the Fermi level, and states are counted down to −12 eV, or −17 for In 5s, In 5p, Sn 5s and Sn 5p. A shell may have gaps between its marks, so its centre is a mean and needn't be a level. Weight in a distant band can pull a mark far out, and the centre too.", "Densities of states are of both spins, and are converged to about 5%, except beside narrow peaks and in dips. Those at the Fermi level are averaged over about 0.1 eV, so beside a steep edge they take in its tail.", "The rest of the states lies in shells that aren't named, such as most elements' outer s, or in no orbital, as between the atoms. Most metals' empty p shells aren't projected on, so their neighbours' counts and shares take in part of that weight.", "These states are calculated without spin–orbit coupling, which would split In 5p and Sn 5p."], "values": {"filled_shells": {"Pd 4d": {"electrons_per_atom": 9.4, "centre_eV": -3.37, "lower_mark_eV": -5.0, "upper_mark_eV": -1.9}, "In 5s": {"electrons_per_atom": 1.0, "centre_eV": -6.53, "lower_mark_eV": -8.9, "upper_mark_eV": -1.3}, "In 5p": {"electrons_per_atom": 2.1, "centre_eV": -3.99, "lower_mark_eV": -8.1, "upper_mark_eV": -0.7}, "Sn 5s": {"electrons_per_atom": 1.3, "centre_eV": -8.12, "lower_mark_eV": -10.1, "upper_mark_eV": -1.9}, "Sn 5p": {"electrons_per_atom": 2.6, "centre_eV": -4.01, "lower_mark_eV": -7.4, "upper_mark_eV": -0.7}}, "states_at_the_fermi_level_per_eV_per_atom": 0.27, "mean_states_per_eV_per_atom_in_ranges_from_the_fermi_level": {"−1.5 to 0 eV": 0.48, "−0.3 to 0 eV": 0.36, "0 to 0.3 eV": 0.24, "0 to 1.5 eV": 0.27}, "shares_at_the_fermi_level_percent": {"In 5p": 33, "Pd 4d": 31, "Sn 5p": 14, "In 5s": 11, "Sn 5s": 3, "the rest": 7}, "states_at_the_fermi_level_per_eV_per_atom_of_its_element": {"Pd 4d": 0.17, "In 5s": 0.081, "In 5p": 0.24, "Sn 5s": 0.075, "Sn 5p": 0.31}}, "structure": {"cell": {"a": 6.564}, "sites": [["Pd", "8c", 0.25, 0.25, 0.25], ["In", "6b", 0, 0.5, 0.5], ["Sn", "2a", 0, 0, 0]], "relaxed_in": "r²SCAN", "starting_structure": "a calculated one from the Alexandria database"}, "ground_state": {"method": "r²SCAN", "program": "our DFT code", "energy_above_hull_meV_per_atom": 49, "magnetic_order": "none"}, "notes_on_the_results": {"notes": ["Within 1.5 eV of the Fermi level the density of states, per eV and atom and averaged over about 0.1 eV, is highest (0.84) at −1.35 eV. It stays above half of that from −1.48 to −0.68 eV. Within 1.5 eV of the Fermi level it is lowest (0.23) at +0.10 eV."]}, "run_times": {"this_property": ["Our DFT code, r²SCAN single point with density of states (8 atoms, 8×8×8 k-mesh, 14×14×14 k-mesh for the density of states): 18 s on 4 vCPUs (AMD EPYC)."]}}